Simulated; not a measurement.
{"material": "amorphous Si₅₄Ba₃₈Y₈ oxynitride with 44% N", "family": "silicate glasses and oxynitrides", "design": {"base": "Si", "second": "Y", "second_percent": 8, "third": "Ba", "third_percent": 38, "fourth": null, "fourth_percent": 0, "nitrogen": 44}, "nominal_atomic_percent": {"Ba": 16.56, "N": 24.83, "O": 31.6, "Si": 23.53, "Y": 3.49}, "method": "One cell of this glass, which learned potentials quenched from the melt and DFT then relaxed. One cell's values scatter about the glass's. Springs kept the hot anions from pairing. So fast a quench leaves more disorder than a real glass has, and the composition may really crystallise or unmix. VASP then calculated the cells in r²SCAN+rVV10 at one k-point, without spin. A cell counts as relaxed if no force is over 0.15 eV/Å. A learned potential proposes how the ions follow a strain or a field, and directions in which it slides are pinned. That can leave one cell's modulus a fifth too high. The moduli are Voigt's averages, an upper bound. Neighbours are counted within 1.32 times the cation's usual distance to its three nearest anions, and their means are over the cations. The mean bond length averages each kind of bond's median. The formation energy is from the elements' crystals and molecules, whose runs had their own cutoff and k-meshes, with no correction. The electrons' responses are plain r²SCAN's. The spectrum is of independent electrons on a finer mesh, with the empty bands raised by HSE06's shift. Tauc's line is fitted where α is 30,000 to 200,000 per cm, and no gap is given where it ends well below the cells' lowest transitions. The index is at 633 nm, from ε∞ in a finite field, with that spectrum's dispersion.", "check_against_measurements": {"summary": "Against measurements on dense films and bulk glasses of oxides and oxynitrides, this method's mean error, and its root-mean-square error in a change, were: density 1% low and 5% (45 cases); Young's modulus 18% low and 21% (29 cases); index 1% high and 3% (34 cases); dielectric constant κ 3% low and 37% (76 cases); Tauc gap 13% low and 23% (31 cases, and 1 with no value). Over amorphous materials of all sorts, they were 1% high and 2% for 50 bond lengths, and 1% high and 13% for 53 coordination numbers. No formation energy or thermal conductivity was compared.", "properties": {"density": {"bar": "met", "least_change_taken_as_resolved": "12%"}, "Young's modulus": {"bar": "missed, with an error in a change of 21% (23% among films), against a bar of 11% and 64% for predicting no change", "least_change_taken_as_resolved": "26%"}, "refractive index": {"bar": "missed, with an error in a change of 4.1% among films, against a bar of 3.5% and 19% for predicting no change", "least_change_taken_as_resolved": "7%"}, "dielectric constant κ": {"bar": "missed, with an error in a change of 37% (45% among films), against a bar of 15% and 90% for predicting no change", "least_change_taken_as_resolved": "45%"}, "Tauc gap": {"bar": "missed, with an error in a change of 23%, against a bar of 9% and 39% for predicting no change", "least_change_taken_as_resolved": "26%"}, "mean bond length": {"bar": "missed, with an error in a change of 2.7% among films, against a bar of 2% and 22% for predicting no change", "least_change_taken_as_resolved": "4%"}, "mean coordination number": {"bar": "missed, with an error in a change of 13% (15% among films), against a bar of 10% and 69% for predicting no change", "least_change_taken_as_resolved": "17%"}}}, "atoms_in_the_cell": {"Ba": 16, "N": 24, "O": 32, "Si": 23, "Y": 4}, "density_g_per_cm3": 4.17, "youngs_modulus_gpa": 68.704, "mean_coordination": 5.326, "mean_bond_length_angstrom": 2.329, "formation_energy_ev_per_atom": -2.33, "static_dielectric_constant": 10.854, "refractive_index": 1.868, "tauc_gap_ev": 3.794, "bulk_modulus_gpa": 57.424, "shear_modulus_gpa": 26.413, "electronic_dielectric_constant": 3.375, "hse06_gap_between_levels_at_gamma_ev": 3.204, "failures": [], "structure_from_the_learned_potential": {"cubic_cell_side_angstrom": 11.738, "positions_angstrom": {"Ba": [[8.625, 5.952, 2.435], [11.63, 0.598, 1.944], [8.218, 0.515, 10.749], [11.732, 8.057, 4.778], [6.329, 8.78, 10.231], [4.479, 4.51, 9.274], [7.906, 7.38, 5.791], [5.538, 0.402, 2.658], [8.455, 4.757, 9.233], [4.041, 9.617, 5.752], [2.023, 3.436, 0.644], [2.256, 7.929, 9.605], [10.449, 9.657, 10.449], [7.061, 0.401, 6.722], [3.511, 6.463, 3.411], [2.648, 1.753, 7.585]], "N": [[10.763, 8.744, 7.529], [11.446, 3.762, 8.932], [8.718, 11.356, 2.847], [4.958, 6.879, 5.981], [4.356, 1.154, 9.679], [0.57, 10.869, 8.8], [9.83, 5.132, 0.089], [6.783, 4.904, 4.893], [10.888, 1.564, 4.653], [10.076, 7.147, 9.854], [6.998, 2.377, 4.489], [1.313, 8.117, 2.454], [8.509, 8.768, 3.118], [6.439, 5.681, 7.691], [11.728, 7.259, 0.467], [10.207, 3.256, 2.254], [1.546, 5.24, 2.288], [11.438, 10.627, 6.053], [4.664, 3.843, 6.428], [6.804, 3.851, 2.041], [11.664, 1.364, 7.221], [10.798, 9.807, 1.487], [9.507, 11.248, 8.022], [11.287, 2.648, 11.65]], "O": [[6.574, 10.519, 4.5], [1.87, 5.252, 10.068], [3.954, 10.222, 9.769], [6.18, 1.807, 0.154], [0.362, 6.446, 8.261], [3.697, 0.706, 0.469], [3.801, 1.716, 4.885], [0.085, 4.677, 5.739], [8.184, 3.065, 6.992], [9.625, 6.245, 7.283], [4.605, 11.465, 7.425], [1.981, 4.613, 7.55], [4.181, 3.247, 11.388], [4.55, 7.207, 8.965], [2.36, 3.914, 5.01], [6.426, 8.513, 7.696], [1.415, 1.727, 10.027], [8.328, 9.939, 0.396], [11.022, 6.229, 3.07], [1.639, 0.463, 5.348], [8.511, 2.825, 0.141], [1.853, 1.788, 3.005], [9.279, 3.907, 4.847], [8.8, 9.999, 5.615], [4.618, 3.831, 3.629], [6.448, 11.132, 9.326], [1.288, 9.807, 0.04], [3.357, 11.262, 3.608], [10.579, 1.212, 9.648], [6.623, 4.408, 11.0], [1.861, 9.035, 7.12], [1.961, 6.505, 5.441]], "Si": [[10.583, 7.128, 8.208], [0.58, 6.575, 2.059], [9.923, 10.164, 6.799], [0.468, 8.904, 1.196], [11.032, 0.287, 8.358], [11.661, 2.445, 10.046], [8.091, 10.181, 4.003], [10.627, 6.423, 11.25], [0.907, 4.952, 8.821], [5.517, 7.151, 7.625], [1.642, 5.061, 5.998], [0.014, 0.594, 5.697], [7.809, 3.583, 5.485], [10.039, 3.505, 0.612], [6.925, 3.367, 0.437], [3.911, 3.34, 5.047], [6.284, 3.711, 3.603], [5.614, 5.252, 6.225], [4.867, 11.415, 9.032], [2.606, 0.854, 4.077], [9.125, 9.877, 1.875], [4.586, 1.717, 11.262], [0.529, 9.832, 7.432]], "Y": [[9.047, 1.901, 3.477], [10.515, 3.211, 6.673], [2.333, 11.499, 10.631], [0.068, 4.013, 3.575]]}}, "structure_relaxed_by_dft": {"cubic_cell_side_angstrom": 11.724, "positions_angstrom": {"Ba": [[8.675, 5.9, 2.458], [11.586, 0.56, 1.964], [8.21, 0.541, 10.705], [0.033, 7.963, 4.834], [6.346, 8.798, 10.207], [4.454, 4.511, 9.271], [7.911, 7.364, 5.778], [5.539, 0.447, 2.642], [8.431, 4.742, 9.267], [4.046, 9.597, 5.744], [2.002, 3.394, 0.661], [2.251, 7.937, 9.587], [10.429, 9.648, 10.434], [7.037, 0.381, 6.695], [3.534, 6.47, 3.416], [2.636, 1.739, 7.564]], "N": [[10.73, 8.714, 7.486], [11.417, 3.765, 8.929], [8.689, 11.348, 2.83], [4.978, 6.887, 5.974], [4.377, 1.22, 9.646], [0.562, 10.851, 8.778], [9.841, 5.118, 0.078], [6.774, 4.895, 4.906], [10.876, 1.566, 4.614], [10.09, 7.139, 9.834], [6.982, 2.361, 4.527], [1.308, 8.12, 2.464], [8.419, 8.758, 3.07], [6.418, 5.662, 7.703], [11.714, 7.251, 0.481], [10.211, 3.281, 2.251], [1.595, 5.237, 2.293], [11.416, 10.611, 6.026], [4.638, 3.852, 6.417], [6.853, 3.783, 2.084], [11.65, 1.361, 7.194], [10.75, 9.787, 1.475], [9.486, 11.231, 7.984], [11.261, 2.609, 11.633]], "O": [[6.531, 10.524, 4.488], [1.846, 5.262, 10.077], [3.942, 10.255, 9.784], [6.176, 1.823, 0.146], [0.366, 6.437, 8.226], [3.696, 0.728, 0.458], [3.808, 1.694, 4.869], [0.093, 4.681, 5.729], [8.171, 3.062, 7.019], [9.613, 6.191, 7.274], [4.57, 11.455, 7.417], [1.982, 4.582, 7.562], [4.174, 3.281, 11.412], [4.547, 7.239, 8.951], [2.344, 3.861, 5.017], [6.47, 8.5, 7.68], [1.416, 1.734, 9.993], [8.294, 9.944, 0.359], [11.049, 6.201, 3.084], [1.635, 0.451, 5.325], [8.502, 2.831, 0.138], [1.847, 1.784, 2.999], [9.256, 3.897, 4.852], [8.773, 9.981, 5.575], [4.613, 3.812, 3.62], [6.437, 11.142, 9.307], [1.258, 9.818, 0.051], [3.363, 11.235, 3.573], [10.559, 1.207, 9.614], [6.609, 4.454, 11.048], [1.846, 9.011, 7.09], [2.024, 6.466, 5.452]], "Si": [[10.564, 7.107, 8.185], [0.611, 6.563, 2.063], [9.901, 10.144, 6.761], [0.444, 8.891, 1.202], [11.01, 0.286, 8.325], [11.64, 2.437, 10.026], [8.045, 10.174, 3.974], [10.636, 6.41, 11.231], [0.896, 4.949, 8.817], [5.53, 7.152, 7.621], [1.659, 5.029, 6.006], [0.006, 0.594, 5.672], [7.788, 3.572, 5.508], [10.034, 3.497, 0.606], [6.921, 3.367, 0.46], [3.907, 3.319, 5.039], [6.282, 3.696, 3.632], [5.599, 5.252, 6.229], [4.853, 11.443, 9.027], [2.61, 0.837, 4.061], [9.079, 9.866, 1.848], [4.582, 1.748, 11.239], [0.521, 9.824, 7.408]], "Y": [[9.021, 1.925, 3.457], [10.492, 3.23, 6.676], [2.309, 11.494, 10.645], [0.122, 3.972, 3.567]]}}, "run_times": ["melt and quench on the learned potential PET-MAD-S 1.6 (with VASP's single points, to correct its pressure), 6 runs (99 to 103 atoms): 7,947 to 8,556 s each on 4 vCPUs (AMD EPYC).", "r²SCAN+rVV10 relaxation in VASP, 6 runs (99 to 103 atoms): 423 to 2,513 s each on 16 vCPUs (AMD EPYC, Intel Xeon).", "r²SCAN response to a field in VASP, 4 runs (99 to 103 atoms): 1,524 to 5,309 s each on 16 vCPUs (AMD EPYC).", "r²SCAN+rVV10 force constants in VASP, 4 runs (99 to 103 atoms): 535 to 720 s each on 16 vCPUs (AMD EPYC, Intel Xeon).", "r²SCAN+rVV10 elastic constants in VASP, 5 runs (99 to 103 atoms): 842 to 1,217 s each on 16 vCPUs (AMD EPYC, Intel Xeon).", "HSE06 levels in VASP, 4 runs (99 to 103 atoms): 263 to 359 s each on 16 vCPUs (AMD EPYC).", "r²SCAN optical spectrum in VASP, 4 runs (99 to 103 atoms): 824 to 1,383 s each on 16 vCPUs (AMD EPYC).", "r²SCAN+rVV10 elastic constants in VASP, with no result: 1,148 s on 16 vCPUs (AMD EPYC)."]}